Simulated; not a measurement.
{"formula": "CaSb10O10S6", "space_group": "C2/c", "property": "doping limits", "method": {"name": "r²SCAN supercells of the charged native defects, at one k-point, corrected for their size, and set against HSE06's band edges", "program": "VASP 6.6.1, with our DFT code for the band edges and the permittivity, and pydefect 0.10.1 for the correction", "known_error": "Where two crystals' limits differed by 0.75 eV or more, the one with the lower value had reached the higher measured carrier density in 26 of 26 p-type pairs, mostly against three oxides, and 36 of 47 n-type ones, and in wide gaps the limits can be too hopeful by 0.7 eV or more."}, "notes": ["A limit is the Fermi level at which the first of these native defects costs nothing, and says nothing of whether a dopant dissolves or is shallow.", "The remaining notes are on the crystal's structure and ground state.", "The gap in r²SCAN is typically 20 to 30% too narrow, by our tests."], "caution": "Some of these results are doubtful; see the notes after them.", "structure": {"cell": {"a": 25.599, "b": 5.721, "c": 17.142, "beta": 117.58}, "sites": [["Ca", "4e", 0, 0.0513, 0.25], ["Sb", "8f", 0.0484, 0.4932, 0.9096], ["Sb", "8f", 0.0601, 0.056, 0.0836], ["Sb", "8f", 0.097, 0.3885, 0.7501], ["Sb", "8f", 0.1638, 0.1131, 0.4503], ["Sb", "8f", 0.2261, 0.4095, 0.1324], ["O", "8f", 0.0242, 0.1698, 0.4815], ["O", "8f", 0.0298, 0.3844, 0.1796], ["O", "8f", 0.0438, 0.1439, 0.6637], ["O", "8f", 0.0615, 0.2808, 0.8251], ["O", "8f", 0.0824, 0.2451, 0.3717], ["S", "8f", 0.1723, 0.0722, 0.3119], ["S", "8f", 0.1751, 0.2533, 0.6417], ["S", "8f", 0.2043, 0.4836, 0.9742]], "relaxed_in": "r²SCAN", "starting_structure": "a measured one from the Crystallography Open Database"}, "values": {"host_band_gap_eV": 2.5, "p_type_limit_above_valence_band_eV": null, "n_type_limit_below_conduction_band_eV": 0.76, "growth_for_these_limits": "the best for each doping"}, "ground_state": {"method": "r²SCAN", "program": "our DFT code", "energy_above_hull_meV_per_atom": 0, "magnetic_order": "none"}, "notes_on_the_results": {"notes": ["The perfect crystal gains by a distortion that a defect or a carrier set off in another calculation, so it is probably unstable at 0 K, and these numbers are for the undistorted form.", "The limits are from vacancies of Ca, Sb, O and S; interstitial Ca, Sb, O and S; the antisites O on Ca, O on Sb, S on Ca, S on Sb, Ca on O, Ca on S, Sb on O, Sb on Ca, Ca on Sb and Sb on S. Of the sites of Sb and O, only three each were calculated. Net charges are in brackets, with any spin. With its electrons paired, each is taken at its usual charges, or, if it has none, at growing charges of both signs, up to one that is too great for it, and beyond 4 only as far as its ions' full charges lead. Unpaired electrons are tried where one of those states has a level for them. A listed state needn't be the defect's stable one anywhere in the gap, and at a high charge may include carriers that the host traps beside it. The supercell has 108 atoms, and its images lie 11.4 Å apart. There, at one mean-value k-point, away from Γ, VASP relaxed 187 defect structures with PBEsol, and then, with r²SCAN, each defect's best at each charge that it held. A relaxation stops, often at its first step in the second functional, once it is predicted to gain under 4 meV more in the first or 8 meV in the second, and that gain is counted. One that runs out of steps may have up to 50 meV left. The size correction (after Kumagai and Oba) uses a static permittivity taken as 15 to 26 by axis. In our DFT code's perturbation theory with r²SCAN a polar vibration is too near zero in frequency to fix the permittivity, and that vibration is taken as real and very soft.", "Aligned by the mean electrostatic potential, HSE06's valence-band top lies 0.31 eV below r²SCAN's, and its conduction-band bottom 0.18 eV above r²SCAN's, whose gap is 2.02 eV with the supercell's settings. These values leave out spin–orbit coupling, which narrows the ground state's gap by 0.04 eV. The chemical potentials are bounded by the crystal's competing phases, calculated in our DFT code with r²SCAN at 0 K, and by O₂ at 1000 K and 1 bar, with free energies from CODATA and the NIST-JANAF tables. Any lower form of its own formula is ignored.", "p-type limit: not settled, since the whole cell rearranged around Sb on O (5+), which might pin first. The structures that did settle put it at 0.63 eV or more, counted from the valence-band top into the gap. With the Fermi level at that value, the S vacancy (2+) costs nothing. This is with chemical potentials, counted from the elements at 0 K, of −5.25 eV for Ca, −0.24 eV for Sb, −2.18 eV for O and −0.36 eV for S, in equilibrium with solid Sb₂O₃ from the Materials Project, solid Sb₂OS₂ from the Materials Project and solid CaSO₄ from the Materials Project.", "In that growth, with the Fermi level at the valence-band top, the formation energies, in the order in which the donors would pin it, are −1.26 eV for the S vacancy (2+), −1.62 eV for interstitial Sb (3+), −0.96 eV for the O vacancy (2+), −0.29 eV for Sb on Ca (+), −0.43 eV for interstitial Sb (2+, spin 1/2), −0.22 eV for interstitial Ca (2+), −0.14 eV for Sb on O (4+, spin 1/2), −0.10 eV for Sb on O (3+), 0.23 eV for Ca on O (4+), 0.22 eV for Ca on S (3+, spin 1/2), 1.59 eV for Ca on O (3+, spin 1/2), 1.15 eV for Ca on S (2+), 1.18 eV for S on Ca (2+), 1.82 eV for O on Sb (3+), 1.25 eV for Sb on O (2+, spin 1/2), 0.97 eV for S on Sb (+), 2.50 eV for Ca on O (2+), 2.09 eV for Sb on O (+) and 2.14 eV for O on Sb (+). For Ca on S (4+) there is only a rough estimate from PBEsol, by which it would pin the Fermi level later. Around the S vacancy (2+), one Sb atom nearby moves 1.0 Å away from the site, and then has 2 O at 2.01 to 2.05 Å and 1 S at 2.46 Å, while one other Sb atom moves 0.5 Å away from the site.", "n-type limit: 0.76 eV, counted from the conduction-band bottom into the gap. With the Fermi level there, interstitial S (2−) costs nothing. This is in the growth that favours n-type doping most, with chemical potentials, counted from the elements at 0 K, of −4.78 eV for Ca, 0.00 eV for Sb, −2.34 eV for O and −0.58 eV for S, in equilibrium with elemental Sb, solid Sb₂O₃ from the Materials Project and solid Ca₂Sb₂O₇ from the Materials Project.", "In that growth, with the Fermi level at the conduction-band bottom, the formation energies, in the order in which the acceptors would pin it, are −1.53 eV for interstitial S (2−), −2.21 eV for the Sb vacancy (3−), −1.26 eV for interstitial O (2−), −2.36 eV for O on Sb (5−), −0.58 eV for the Sb vacancy (2−, spin 1/2), −0.22 eV for Sb on S (−), −0.40 eV for the S vacancy (2−), −0.58 eV for O on Sb (3−), −0.25 eV for the Ca vacancy (2−), −0.43 eV for O on Sb (4−, spin 1/2), −0.04 eV for Ca on Sb (−), 0.13 eV for interstitial S (−, spin 1/2), 0.65 eV for O on Ca (4−), 1.08 eV for Ca on S (4−), 0.35 eV for the S vacancy (−, spin 1/2), 0.94 eV for O on Sb (2−, spin 1/2), 1.54 eV for Ca on S (3−, spin 1/2), 0.56 eV for interstitial O (−, spin 1/2), 2.16 eV for O on Ca (3−, spin 1/2), 2.05 eV for S on Ca (2−), 2.46 eV for Ca on S (2−), 1.27 eV for Sb on O (−), 4.00 eV for O on Ca (2−), 2.15 eV for O on Sb (−), 3.41 eV for Ca on S (−, spin 1/2), 3.67 eV for S on Ca (−, spin 1/2) and 5.88 eV for O on Ca (−, spin 1/2). Where a defect costs more at a greater charge, by these energies it never takes that charge with the Fermi level in the gap. For Ca on O (2−) and Ca on O (4−) there is only a rough estimate from PBEsol, by which each would pin the Fermi level later. Interstitial S (2−) has 2 Sb at 2.45 to 2.57 Å, and one S atom has moved 1.4 Å away from it.", "HSE06 often falls short in a gap this wide. DD-RSH-CAM, a hybrid whose exact exchange follows the crystal's screening in r²SCAN, puts the band edges 2.9 eV apart, by our DFT code and without spin–orbit coupling. In oxides that is often 0.5 eV or more too wide. With its edges in place of HSE06's, the same defects would give an n-type limit of 0.95 eV. In our tests on four oxides and nitrides, published n-type limits lay within about 0.2 eV of DD-RSH-CAM's, and three p-type ones between the two hybrids'.", "Interstitial Sb (5+), interstitial Sb (4+), O on Ca (2+), O on Ca (+), O on Sb (2+), S on Ca (4+), S on Ca (3+), Sb on Ca (3+) and Sb on Ca (2+) are left out, since each doesn't hold that charge here, and takes electrons from the valence band or from distant atoms. S on Ca (4−), S on Ca (3−), Sb on O (3−) and Sb on O (2−) are left out, since each doesn't hold that charge here, and gives electrons to the conduction band or to distant atoms. Whether a defect holds a charge was tested only in PBEsol or r²SCAN, so a state that is left out might be held with the Fermi level between r²SCAN's band edge and HSE06's. One of the runs for each of O on Ca (2+), O on Sb (3+), Ca on S (3+, spin 1/2), O on Ca (2−), O on Sb (3−), Ca on O (2−) and Ca on S (4−) gave no usable energy, so a cheaper form may have been missed. A hole or an electron in a wide orbital that is made of a band's own states is taken to move with that band's edge from r²SCAN to HSE06. The formation energies above include that change, which is 0.31 eV for O on Sb (4−, spin 1/2)."]}, "run_times": {"this_property": ["Our DFT code, HSE06 single point with band energies (54 atoms, 5 k-points, bands at 4 k-points): 12 min on 32 vCPUs (AMD EPYC).", "Our DFT code, r²SCAN single point with band energies (54 atoms, 24 k-points, bands at 4 k-points): 27 s on 16 vCPUs (AMD EPYC).", "Our DFT code, r²SCAN DFPT Γ-point phonons, permittivity and Born charges with their ground state (54 atoms, 24 k-points, further k-points of its own for the field's response): 15 min on 16 vCPUs (AMD EPYC).", "Our DFT code, r²SCAN DFPT Γ-point phonons with their ground state (54 atoms, 60 k-points): 40 min on 16 vCPUs (AMD EPYC).", "pydefect, finite-size charge corrections, 232 runs: 2 to 4 s each on 4 vCPUs, summing to 11 min.", "Our DFT code, r²SCAN DFPT permittivity and Born charges with their ground state (54 atoms, 24 k-points, further k-points of its own for the field's response): 6.2 min on 16 vCPUs (Intel Xeon).", "Our DFT code, RPA@r²SCAN dielectric matrix at one q-point with its ground state (54 atoms, 3 k-points, 4,641 empty bands, 100 eV screening cutoff): 31 min on 16 vCPUs (AMD EPYC).", "Our DFT code, DD-RSH-CAM single point (54 atoms, 5 k-points): 4.2 min on 32 vCPUs (AMD EPYC).", "Our DFT code, DD-RSH-CAM's screened stand-in single point with band energies (54 atoms, 5 k-points, bands at 4 k-points): 10 min on 32 vCPUs (AMD EPYC).", "Its runs, timed or not, include those on the perfect crystal, and any on an element, but not those behind its hull of competing phases."]}}